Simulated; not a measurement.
{"formula": "RuOF2", "space_group": "Immm", "property": "band gap", "method": {"name": "HSE06, without phonons or spin–orbit coupling", "program": "dft", "known_error": "In our one test on a magnet of a 4d or 5d metal HSE06's gap was about 2 eV wider than the measured one, and in 44 magnetic insulators of 3d metals it missed by 0.7 eV on average."}, "notes": ["Whether the gap is direct is judged in the zone of the magnetic cell, which is twice as large as the crystal's primitive cell and folds its bands.", "An atomic sphere holds only a third to three quarters of a 4d or 5d ion's spin.", "The remaining notes are on the crystal's structure and ground state.", "r²SCAN+rVV10 can choose the wrong magnetic order, or give one to a crystal that really has none."], "caution": "The crystal's structure or ground state is in some doubt; see the notes after the results.", "structure": {"cell": {"a": 3.139, "b": 3.636, "c": 8.354}, "sites": [["Ru", "2a", 0, 0, 0], ["O", "2d", 0.5, 0, 0.5], ["F", "4j", 0.5, 0, 0.1519]], "relaxed_in": "r²SCAN+rVV10", "starting_structure": "a calculated one from the Open Quantum Materials Database"}, "values": {"band_gap_eV": 2.22, "gap_type": "indirect, but nearly direct", "least_direct_gap_eV": 2.24, "sizes_of_the_largest_moments_within_atomic_spheres_μB": {"Ru": 0.78}}, "ground_state": {"method": "r²SCAN+rVV10", "program": "dft", "energy_above_hull_meV_per_atom": 32, "band_gap_eV": 0.76, "magnetic_order": "antiferromagnetic"}, "notes_on_the_results": {"notes": ["The remaining notes are on the crystal's structure and ground state.", "The ground state leaves out spin–orbit coupling, which is strong on Ru, and can change or remove the moments, and with them the order and any gap."]}, "run_times": {"this_property": ["HSE06 single point with band energies (8 atoms, 80 k-points, bands at 7 k-points, spin-polarised): 12 s on 16 vCPUs (AMD EPYC)."]}}